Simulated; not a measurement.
{"formula": "SrAgAuIn", "space_group": "R3m", "property": "relaxed structure and formation energy", "method": {"name": "r²SCAN", "program": "dft", "known_error": "On alloys and other crystals with few anions or none in our tests, it missed measured formation enthalpies by 0.05 eV per atom and volumes by 1.5% on average. Its competing phases and elements may have used any of our builds. Put on one zero, their energies agreed within 0.13 meV per atom in nine of ten, but about one magnetic run in fifty ended in another state."}, "notes": ["A learned potential took the relaxation's first steps, and DFT finished it. No distortion of lower symmetry was looked for, except any that an order of spins or orbitals brings, so the crystal may be unstable against one.", "The values with spin–orbit coupling rest on a further run, with no atom moved. All the others leave it out.", "The hull is built from a list of measured and predicted phases of these elements, in the same method. Most of those were relaxed by a learned potential and then loosely by DFT, which in a few left the potential's cell as it was.", "In our tests the cohesive energies of 22 transition metals missed by 0.4 eV per atom on average, and a compound carries its elements' errors in proportion.", "The states at the Fermi level are averaged over about 0.1 eV.", "The formation energy is relative to fcc Sr (ferromagnetic in r²SCAN, unlike the real metal; the moments lower that metal by about 8 meV per Sr atom), fcc Ag, fcc Au and tetragonal In.", "Our list of phases has no other structure of this formula, so none was compared."], "values": {"formation_energy_eV_per_atom": -0.479, "energy_above_hull_meV_per_atom": 79, "cohesive_energy_eV_per_atom": 3.1, "band_gap_eV": 0.0, "states_at_fermi_level_per_eV_per_atom": 0.44, "unenhanced_sommerfeld_coefficient_mJ_per_K2_per_mol_of_atoms": 1.04, "density_g_per_cm3": 8.17, "volume_Å3_per_atom": 25.78, "magnetic_order": "none", "formation_energy_with_spin_orbit_eV_per_atom": -0.484, "band_gap_with_spin_orbit_eV": 0.0, "states_at_fermi_level_with_spin_orbit_per_eV_per_atom": 0.44, "dimensions_of_bonding": 3, "is_polar": true, "nearest_neighbours_Å": {"Au–In": 2.81, "Ag–In": 2.85, "Sr–Ag": 3.2}, "neighbours": {"Sr": "4 Ag (1 at 3.20 and 3 at 3.42 Å), 4 Au (1 at 3.22 and 3 at 3.40 Å) and 6 In (3 at 3.73 and 3 at 3.87 Å)", "Ag": "3 In at 2.85 Å, 3 Au at 3.01 Å and 4 Sr (1 at 3.20 and 3 at 3.42 Å)", "Au": "3 In at 2.81 Å, 3 Ag at 3.01 Å and 4 Sr (1 at 3.22 and 3 at 3.40 Å)", "In": "3 Au at 2.81 Å, 3 Ag at 2.85 Å and 6 Sr (3 at 3.73 and 3 at 3.87 Å) [distorted icosahedron]"}, "lowest_mixture_of_other_formulas": [{"formula": "SrAuIn", "space_group": "Pnma", "share_of_atoms": 0.75, "formation_energy_eV_per_atom": -0.745, "structure_is_from": "the Materials Project"}, {"formula": "Ag", "share_of_atoms": 0.25}], "energy_above_that_mixture_meV_per_atom": 79}, "structure": {"cell": {"a": 4.78, "c": 15.636}, "sites": [["Sr", "3a", 0, 0, 0], ["Ag", "3a", 0, 0, 0.2046], ["Au", "3a", 0, 0, 0.794], ["In", "3a", 0, 0, 0.4936]], "relaxed_in": "r²SCAN", "before_relaxation": {"source": "a calculated one from the Alexandria database", "space_group": "R3m", "cell": {"a": 4.842, "c": 15.447}, "sites": [["Sr", "3a", 0, 0, 0], ["Ag", "3a", 0, 0, 0.2092], ["Au", "3a", 0, 0, 0.7897], ["In", "3a", 0, 0, 0.4969]]}}, "notes_on_the_results": {"notes": ["No lower state came from starting with parallel spins."]}, "run_times": {"relaxation_and_ground_state": ["The learned potential PET-MAD, first guess at the structure, which DFT may not use (4 atoms): 14 s on 4 vCPUs (AMD EPYC).", "r²SCAN single point, 4 runs (4 atoms): from 7 s (108 k-points, spin-polarised) to 11 s (320 k-points, spin-polarised, light settings) on 4 vCPUs (AMD EPYC), summing to 35 s.", "r²SCAN relaxation (4 atoms, 432 k-points, 5 steps): 17 s on 4 vCPUs (AMD EPYC).", "r²SCAN relaxation (4 atoms, 1,960 k-points, 6 steps): 17 s on 16 vCPUs (AMD EPYC).", "r²SCAN single point with band energies (4 atoms, 448 k-points, bands at 208 k-points): 26 s on 4 vCPUs (AMD EPYC).", "r²SCAN single point with density of states (4 atoms, 1,600 k-points): 27 s on 4 vCPUs (AMD EPYC).", "r²SCAN+SOC single point with density of states (4 atoms, 1,600 k-points): 27 s on 16 vCPUs (AMD EPYC).", "Together these used 20 vCPU-minutes."]}}